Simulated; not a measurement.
{"material": "amorphous SiO₂/largely crystalline HfO₂ with an oxide layer of 75% Mo and 25% La", "family": "dipole layers between amorphous silica and largely crystalline hafnia", "design": {"dopant": "Mo", "codopant": "La", "share": 25}, "added_cations_1e14_per_cm2": {"La": 1.81, "Mo": 5.44}, "method": "Learned potentials made this structure. NEP89 quenched the two films, and PET-MAD relaxed them, and then, with every mass set to 25 u, melted the middle of the stack at 5000 K, held it at 3200 K for 4.5 ps, cooled it to 1400 K in 9 ps and then to 100 K, and relaxed it. r²SCAN at 500 eV (PAW, Γ point, dipole correction) then relaxed it for up to 12 steps, towards 0.12 eV/Å. Atoms tagged 0 stayed where the potentials put them, and those tagged 2 moved as one body. The undoped stacks' and crystalline oxides' values were calculated beforehand in the DFT code, with the same PAW files. A threshold shift is the vacuum step of a blank, which is the same stack with a layer of HfO₂, less this stack's.", "check_against_measurements": "This method missed its check: for six elements, differences between mean shifts were 0.32 V off, where 0.25 was allowed and predicting no change gives 0.44. That supports a large change's direction, and not its size. The other quantities are unchecked. No measured shift was compared for Mo.", "limits": "There is no silicon channel, gate metal or fixed charge, and the layer was put at the interface by hand. The potentials have no explicit long-range electrostatics. PET-MAD's energies favour large dipoles more than r²SCAN's do, so it probably exaggerates differences between layers. The slab's free faces can set its gap. The melt's height is fixed by an assumed volume for each oxide, which the added thickness mostly repeats.", "note": "This is one small glass. Its step scatters from glass to glass by 0.6 to 1.2 V, depending on the layer, so only the mean of many is a prediction. A state's shares are as the DFT code divides it among the atoms, and another division would give other shares.", "zero_of_the_shifts": "The blank only adds HfO₂ to HfO₂, which should shift nothing, yet its vacuum step lies 0.26 ± 0.05 V from that of the stack with no layer, for an unknown cause. So the zero of these shifts is unsure by about that much, and those from the blank were mostly more negative than the measured ones.", "threshold_shift_of_all_cells_V": {"mean": -0.326, "standard_error": 0.084, "cells": 125, "mean_from_the_stack_with_no_layer": -0.053}, "r2SCAN": {"vacuum_step_hafnia_less_silica_eV": 0.235, "slab_gap_eV": 0.7, "highest_filled_state_shares": {"O": 0.95, "Si": 0.0, "Hf": 0.05, "Mo": 0.0, "La": 0.0}, "lowest_empty_state_shares": {"O": 0.37, "Si": 0.03, "Hf": 0.0, "Mo": 0.6, "La": 0.0}, "threshold_shift_V": -2.131, "largest_force_left_eV_per_angstrom": 0.07, "dopants": {"La": {"effective_coordination_number": 4.66, "oxygen_bond_angstrom": 2.375, "share_of_its_oxygens_on_Si": 0.36, "share_of_its_oxygens_on_Hf": 0.09}, "Mo": {"effective_coordination_number": 3.89, "oxygen_bond_angstrom": 1.795, "share_of_its_oxygens_on_Si": 0.27, "share_of_its_oxygens_on_Hf": 0.35}}, "Si_O_Si_bridges": 43, "oxygens_on_one_Si": 10, "O_O_bonds": 0}, "structure_from_the_learned_potentials": {"cell_angstrom": [10.5, 10.5, 31.0], "elements": "O O O O Si Si O Si Si Si Si O O Si O O O O Si O O O Si O O O Si Si O Si Si Si Si O O O O Si O O O Si O Si O O O O Si O O O O O O Si Si O Si O O O O O Si O O O O Si O O Hf O O O O O O O O O O O O O O Hf O Hf O Hf O O Hf O O O O O Hf Hf O Hf O O O O O Hf O Hf Hf Hf O Hf O Hf O Hf O O O O O O Hf Hf Hf O Hf O O O Hf Hf Hf O O O O Hf Hf O O O Mo Mo O O Mo O O O La O Mo O O O O O O La O O O O Mo O Mo O O", "tags": "11100110101111110100100100100100010101110111101110000011010011101010010111211112112221122211221212112121222222211222121212121112221211212112111211111111111111111111111111111", "positions_angstrom": [[1.73, 3.53, 11.14], [4.801, 8.326, 12.744], [10.068, 6.593, 13.275], [1.158, 9.436, 7.529], [10.282, 9.322, 8.335], [6.315, 7.859, 12.259], [4.634, 5.21, 14.54], [3.871, 9.848, 6.843], [2.324, 3.545, 12.649], [7.702, 5.45, 6.794], [3.615, 0.324, 9.666], [3.739, 7.278, 10.67], [1.034, 6.046, 11.114], [7.162, 10.487, 12.326], [2.11, 7.325, 13.248], [9.008, 7.75, 15.62], [6.388, 6.367, 6.595], [2.104, 9.105, 11.577], [8.786, 3.986, 9.188], [4.925, 8.612, 6.673], [10.292, 4.417, 9.516], [4.45, 1.598, 9.164], [5.206, 7.167, 7.356], [0.352, 0.557, 12.031], [5.641, 7.363, 8.921], [8.546, 9.056, 5.755], [1.089, 6.218, 12.713], [4.771, 2.083, 7.651], [7.656, 3.997, 6.06], [1.221, 4.735, 10.154], [1.164, 9.407, 5.917], [3.706, 4.853, 8.251], [9.131, 0.048, 6.158], [4.736, 5.008, 9.541], [3.899, 6.18, 7.316], [8.041, 3.634, 10.556], [9.299, 10.493, 7.788], [7.767, 2.706, 11.824], [8.656, 10.233, 13.164], [1.657, 4.851, 13.382], [9.624, 7.906, 7.874], [1.139, 10.226, 10.912], [2.903, 9.54, 14.398], [9.804, 0.978, 13.167], [4.34, 9.987, 10.85], [0.422, 7.996, 5.509], [2.117, 0.757, 10.128], [6.155, 6.526, 11.349], [5.067, 6.485, 10.136], [3.931, 3.467, 7.419], [6.352, 2.299, 7.519], [4.395, 0.877, 6.608], [0.125, 0.099, 5.451], [2.744, 9.601, 5.658], [10.365, 1.29, 14.64], [1.196, 2.129, 15.092], [9.46, 7.758, 6.239], [6.144, 0.299, 13.484], [7.792, 2.586, 6.865], [8.871, 6.288, 6.019], [1.677, 7.51, 15.774], [9.088, 2.367, 12.703], [6.958, 9.13, 11.462], [8.246, 1.367, 5.876], [3.671, 8.655, 11.547], [8.867, 2.793, 8.077], [1.949, 2.347, 13.65], [2.251, 5.004, 8.95], [7.91, 5.144, 8.4], [1.804, 8.407, 14.478], [3.472, 9.816, 8.431], [0.071, 9.496, 9.921], [1.771, 2.46, 20.325], [5.597, 6.001, 21.72], [1.376, 9.482, 25.546], [5.847, 0.78, 19.882], [1.385, 5.409, 18.044], [8.315, 0.729, 19.943], [3.058, 6.044, 21.862], [6.618, 5.984, 25.548], [3.05, 9.519, 21.812], [5.76, 4.284, 19.836], [1.69, 7.732, 23.729], [9.434, 9.487, 25.496], [9.43, 5.991, 25.503], [0.299, 9.436, 21.7], [0.658, 0.723, 19.99], [5.471, 0.734, 25.117], [4.221, 4.242, 23.536], [8.063, 5.988, 24.027], [8.303, 9.496, 21.867], [4.4, 7.694, 21.384], [4.22, 0.735, 23.531], [6.946, 4.236, 23.733], [7.019, 5.962, 20.278], [6.945, 0.736, 23.732], [2.13, 2.527, 18.206], [4.176, 5.994, 25.494], [5.58, 9.427, 21.547], [0.32, 2.524, 21.764], [5.474, 4.236, 25.12], [4.492, 0.733, 21.395], [6.944, 7.736, 23.735], [4.406, 4.277, 21.404], [1.694, 0.734, 23.729], [9.473, 0.736, 23.542], [9.432, 2.486, 25.498], [6.619, 9.486, 25.549], [1.691, 4.238, 23.723], [2.808, 9.484, 24.013], [4.177, 9.487, 25.486], [9.693, 0.716, 21.427], [1.703, 9.421, 20.21], [0.228, 0.734, 25.124], [9.472, 4.238, 23.544], [5.47, 7.735, 25.121], [2.023, 9.797, 18.057], [0.229, 4.235, 25.124], [0.517, 7.803, 19.8], [0.226, 7.733, 25.127], [0.308, 5.862, 21.376], [1.375, 5.981, 25.547], [6.989, 2.73, 17.985], [1.375, 2.488, 25.54], [0.234, 3.777, 19.598], [3.084, 2.409, 21.887], [6.995, 2.484, 20.191], [2.811, 5.986, 24.015], [8.061, 9.486, 24.025], [4.178, 2.487, 25.485], [9.62, 4.182, 21.42], [6.619, 2.486, 25.544], [5.562, 2.521, 21.654], [4.835, 4.318, 17.183], [8.063, 2.486, 24.023], [9.66, 7.72, 21.372], [2.81, 2.487, 24.011], [4.425, 0.692, 17.286], [8.28, 2.468, 21.864], [9.473, 7.733, 23.543], [8.325, 5.98, 21.908], [1.774, 6.075, 19.991], [7.052, 9.564, 20.143], [4.22, 7.734, 23.533], [0.292, 9.018, 14.03], [3.003, 7.714, 19.916], [9.19, 8.068, 14.009], [5.259, 3.707, 13.944], [3.159, 0.805, 19.793], [10.036, 2.107, 17.541], [2.76, 0.867, 17.759], [6.523, 9.273, 18.072], [6.802, 4.007, 15.435], [7.418, 7.629, 13.426], [4.885, 10.09, 15.155], [6.692, 3.488, 12.748], [6.552, 4.219, 17.184], [2.109, 1.152, 16.002], [4.699, 2.398, 14.893], [8.204, 7.733, 19.978], [6.882, 6.038, 17.876], [3.947, 3.6, 12.563], [9.074, 4.561, 17.3], [2.714, 5.601, 16.283], [2.862, 4.269, 20.094], [7.284, 1.239, 11.311], [1.02, 3.56, 15.879], [4.182, 7.355, 17.459], [0.025, 3.718, 17.692], [8.216, 4.268, 19.99], [5.891, 7.664, 17.571], [5.697, 7.545, 19.706], [6.099, 8.044, 15.852]]}, "structure_after_r2SCAN": {"cell_angstrom": [10.5, 10.5, 31.0], "elements": "O O O O Si Si O Si Si Si Si O O Si O O O O Si O O O Si O O O Si Si O Si Si Si Si O O O O Si O O O Si O Si O O O O Si O O O O O O Si Si O Si O O O O O Si O O O O Si O O Hf O O O O O O O O O O O O O O Hf O Hf O Hf O O Hf O O O O O Hf Hf O Hf O O O O O Hf O Hf Hf Hf O Hf O Hf O Hf O O O O O O Hf Hf Hf O Hf O O O Hf Hf Hf O O O O Hf Hf O O O Mo Mo O O Mo O O O La O Mo O O O O O O La O O O O Mo O Mo O O", "tags": "11100110101111110100100100100100010101110111101110000011010011101010010111211112112221122211221212112121222222211222121212121112221211212112111211111111111111111111111111111", "positions_angstrom": [[1.645, 3.496, 11.155], [4.743, 8.261, 12.746], [10.064, 6.583, 13.224], [1.158, 9.436, 7.529], [10.282, 9.322, 8.335], [6.267, 7.832, 12.282], [4.367, 4.886, 14.618], [3.871, 9.848, 6.843], [2.217, 3.456, 12.682], [7.702, 5.45, 6.794], [3.618, 0.32, 9.673], [3.722, 7.273, 10.633], [1.083, 6.038, 11.125], [7.06, 10.418, 12.373], [2.113, 7.327, 13.258], [8.971, 7.71, 15.586], [6.388, 6.367, 6.595], [2.101, 9.106, 11.604], [8.786, 3.986, 9.188], [4.925, 8.612, 6.673], [10.274, 4.442, 9.534], [4.45, 1.598, 9.164], [5.206, 7.167, 7.356], [0.34, 0.54, 12.015], [5.641, 7.363, 8.921], [8.546, 9.056, 5.755], [1.112, 6.2, 12.729], [4.771, 2.083, 7.651], [7.656, 3.997, 6.06], [1.22, 4.725, 10.167], [1.164, 9.407, 5.917], [3.706, 4.853, 8.251], [9.131, 0.048, 6.158], [4.744, 5.006, 9.525], [3.899, 6.18, 7.316], [7.962, 3.57, 10.505], [9.299, 10.493, 7.788], [7.627, 2.678, 11.8], [8.634, 10.144, 13.032], [1.643, 4.823, 13.399], [9.624, 7.906, 7.874], [1.141, 10.211, 10.91], [2.954, 9.286, 14.812], [9.702, 0.937, 13.066], [4.326, 9.971, 10.854], [0.422, 7.996, 5.509], [2.114, 0.741, 10.121], [6.132, 6.499, 11.362], [5.062, 6.481, 10.136], [3.931, 3.467, 7.419], [6.352, 2.299, 7.519], [4.395, 0.877, 6.608], [0.125, 0.099, 5.451], [2.744, 9.601, 5.658], [10.108, 1.2, 14.586], [0.907, 2.029, 15.111], [9.46, 7.758, 6.239], [6.164, 0.068, 13.655], [7.792, 2.586, 6.865], [8.871, 6.288, 6.019], [1.416, 7.181, 15.718], [9.006, 2.318, 12.576], [6.855, 9.097, 11.45], [8.246, 1.367, 5.876], [3.658, 8.63, 11.543], [8.867, 2.793, 8.077], [1.717, 2.325, 13.709], [2.251, 5.004, 8.95], [7.91, 5.144, 8.4], [1.787, 8.246, 14.613], [3.472, 9.816, 8.431], [0.078, 9.478, 9.915], [1.142, 2.129, 20.368], [4.925, 5.703, 21.756], [0.7, 9.165, 25.603], [5.203, 0.458, 19.962], [0.86, 5.096, 18.079], [7.677, 0.413, 19.998], [2.385, 5.754, 21.9], [5.942, 5.666, 25.606], [2.39, 9.2, 21.849], [5.127, 3.953, 19.917], [1.014, 7.414, 23.786], [8.758, 9.169, 25.554], [8.754, 5.674, 25.561], [-0.342, 9.128, 21.729], [0.01, 0.41, 20.029], [4.795, 0.417, 25.175], [3.545, 3.924, 23.593], [7.387, 5.67, 24.084], [7.652, 9.18, 21.917], [3.755, 7.401, 21.446], [3.544, 0.417, 23.588], [6.27, 3.919, 23.79], [6.384, 5.648, 20.352], [6.269, 0.418, 23.79], [1.57, 2.225, 18.26], [3.5, 5.677, 25.551], [4.933, 9.114, 21.638], [-0.328, 2.223, 21.786], [4.798, 3.918, 25.178], [3.837, 0.416, 21.472], [6.268, 7.418, 23.793], [3.761, 3.954, 21.472], [1.018, 0.417, 23.786], [8.797, 0.418, 23.6], [8.756, 2.168, 25.555], [5.943, 9.168, 25.606], [1.015, 3.92, 23.781], [2.132, 9.166, 24.07], [3.501, 9.169, 25.543], [9.047, 0.4, 21.48], [1.067, 9.123, 20.233], [-0.448, 0.416, 25.181], [8.796, 3.92, 23.601], [4.794, 7.418, 25.179], [1.439, 9.536, 18.053], [-0.447, 3.917, 25.182], [-0.094, 7.484, 19.863], [-0.45, 7.415, 25.184], [-0.347, 5.53, 21.407], [0.699, 5.663, 25.604], [6.489, 2.378, 18.02], [0.699, 2.17, 25.597], [-0.406, 3.445, 19.587], [2.427, 2.08, 21.94], [6.344, 2.16, 20.273], [2.135, 5.668, 24.073], [7.385, 9.168, 24.082], [3.502, 2.169, 25.542], [8.965, 3.866, 21.485], [5.943, 2.168, 25.602], [4.911, 2.2, 21.73], [4.548, 4.084, 17.163], [7.387, 2.168, 24.081], [9.03, 7.405, 21.431], [2.134, 2.17, 24.068], [3.928, 0.446, 17.427], [7.624, 2.16, 21.915], [8.797, 7.415, 23.6], [7.671, 5.662, 21.958], [1.163, 5.781, 20.076], [6.401, 9.242, 20.229], [3.544, 7.416, 23.59], [0.3, 8.955, 14.076], [2.406, 7.404, 19.926], [9.202, 8.04, 13.988], [5.118, 3.464, 14.002], [2.524, 0.49, 19.847], [9.581, 1.867, 17.396], [2.23, 0.584, 17.791], [5.925, 9.042, 18.068], [6.57, 3.737, 15.5], [7.423, 7.628, 13.418], [4.966, 9.967, 15.505], [6.583, 3.449, 12.769], [6.265, 3.926, 17.255], [1.74, 0.99, 16.006], [4.561, 2.093, 14.866], [7.6, 7.426, 20.027], [6.428, 5.735, 18.046], [3.829, 3.359, 12.575], [8.545, 4.315, 17.347], [2.346, 5.265, 16.412], [2.217, 3.947, 20.168], [7.074, 1.202, 11.385], [0.628, 3.421, 15.912], [3.759, 7.017, 17.457], [-0.477, 3.471, 17.719], [7.588, 3.955, 20.024], [5.451, 7.344, 17.647], [5.129, 7.305, 19.76], [5.819, 7.641, 15.941]]}, "run_times": ["melt and quench of 2 cells with the learned potential PET-MAD, 64 runs (173 atoms): 2,351 to 5,609 s each on 4 vCPUs (AMD EPYC, Intel Xeon).", "r²SCAN relaxation, 127 runs (173 atoms): 161 to 933 s each on 16 vCPUs (AMD EPYC, Intel Xeon).", "HSE06 single point, 4 runs (173 atoms): 524 to 1,061 s each on 16 vCPUs (AMD EPYC, Intel Xeon)."]}